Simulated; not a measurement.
{"formula": "RbYCuSe3", "space_group": "P2_1/m", "property": "relaxed structure and formation energy", "method": {"name": "r²SCAN+rVV10", "program": "dft"}, "notes": ["A learned potential took the relaxation's first steps, and DFT finished it. No distortion of lower symmetry was looked for, except any that an order of spins or orbitals brings, so the crystal may be unstable against one.", "The hull is built from a list of measured and predicted phases of these elements, in the same method. Most of those were relaxed by a learned potential and then loosely by DFT, which in a few left the potential's cell as it was.", "In our tests the cohesive energies of 22 transition metals missed by 0.4 eV per atom on average, and a compound carries its elements' errors in proportion.", "The states at the Fermi level are averaged over about 0.1 eV.", "A label such as Se1 counts that element's sites, in the structure's order.", "The formation energy is relative to bcc Rb, hcp Y (ferromagnetic in r²SCAN+rVV10, unlike the real metal; the moments lower that metal by about 40 meV per Y atom), fcc Cu and trigonal Se.", "Our list of phases has no other structure of this formula, so none was compared."], "values": {"formation_energy_eV_per_atom": -1.371, "energy_above_hull_meV_per_atom": 53, "cohesive_energy_eV_per_atom": 4.27, "band_gap_eV": 0.0, "states_at_fermi_level_per_eV_per_atom": 0.6, "unenhanced_sommerfeld_coefficient_mJ_per_K2_per_mol_of_atoms": 1.4, "density_g_per_cm3": 4.65, "volume_Å3_per_atom": 28.29, "magnetic_order": "none", "dimensions_of_bonding": 3, "is_polar": false, "nearest_neighbours_Å": {"Cu–Se": 2.41, "Y–Se": 2.83, "Rb–Se": 3.41}, "neighbours": {"Rb": "7 Se at 3.41 to 3.53 Å", "Y": "6 Se at 2.83 to 2.92 Å [YSe₆ octahedron, angles 87 to 94°]", "Cu": "4 Se (2 at 2.41 and 2 at 2.43 Å) and 2 Cu at 2.90 Å [CuSe₄ tetrahedron, angles 106 to 113°]", "Se1": "1 Cu at 2.41 Å, 2 Y at 2.84 Å and 3 Rb (2 at 3.45 and 1 at 3.48 Å)", "Se2": "3 Y (1 at 2.83 and 2 at 2.85 Å) and 2 Rb at 3.41 Å", "Se3": "3 Cu (1 at 2.41 and 2 at 2.43 Å), 1 Y at 2.92 Å and 2 Rb at 3.53 Å"}, "shortest_distances_of_other_pairs_Å": {"Y–Cu": 3.38}, "lowest_mixture_of_other_formulas": [{"formula": "RbYSe2", "space_group": "R-3m", "share_of_atoms": 0.667, "formation_energy_eV_per_atom": -2.043, "structure_is_by_analogy": true}, {"formula": "CuSe", "space_group": "P-3m1", "share_of_atoms": 0.333, "formation_energy_eV_per_atom": -0.189, "structure_is_from": "our own calculations"}], "energy_above_that_mixture_meV_per_atom": 53}, "structure": {"cell": {"a": 9.24, "b": 4.055, "c": 9.614, "beta": 109.55}, "sites": [["Rb", "2e", 0.2097, 0.25, 0.2452], ["Y", "2e", 0.6756, 0.25, 0.1406], ["Cu", "2e", 0.0826, 0.25, 0.6043], ["Se", "2e", 0.1107, 0.25, 0.8626], ["Se", "2e", 0.5293, 0.25, 0.8305], ["Se", "2e", 0.8121, 0.25, 0.4625]], "relaxed_in": "r²SCAN+rVV10", "before_relaxation": {"source": "a calculated one from the Alexandria database", "space_group": "P2_1/m", "cell": {"a": 9.425, "b": 4.098, "c": 9.89, "beta": 110.67}, "sites": [["Rb", "2e", 0.2089, 0.25, 0.2404], ["Y", "2e", 0.674, 0.25, 0.1432], ["Cu", "2e", 0.0842, 0.25, 0.6039], ["Se", "2e", 0.1149, 0.25, 0.8588], ["Se", "2e", 0.5311, 0.25, 0.836], ["Se", "2e", 0.8117, 0.25, 0.462]]}}, "notes_on_the_results": {"notes": ["Through its 6 Se, Y shares edges with 4 Y and 2 Cu, and a corner with 1 Cu. Through its 4 Se, Cu shares edges with 2 Y and 2 Cu, and corners with 1 Y and 2 Cu (Cu–Se–Cu 113°). That count leaves out Rb.", "No lower state came from starting with parallel or opposed spins. The first, coarse run had moments, which died in the relaxation."], "on_the_method": {"known_error": "On compounds with a large volume per atom in our tests, it missed measured formation enthalpies by 0.06 eV per atom and volumes by 1.7% on average. Its competing phases and elements may have used any of our builds. Put on one zero, their energies agreed within 0.13 meV per atom in nine of ten, but about one magnetic run in fifty ended in another state."}}, "run_times": {"relaxation_and_ground_state": ["The learned potential PET-MAD, first guess at the structure, which DFT may not use (12 atoms): 14 s on 4 vCPUs (AMD EPYC).", "r²SCAN+rVV10 single point (12 atoms, 32 k-points, spin-polarised): 44 s on 4 vCPUs (Intel Xeon).", "r²SCAN+rVV10 single point, 11 runs: from 7 s (12 atoms, 120 k-points, light settings) to 51 s (24 atoms, 60 k-points, spin-polarised, light settings) on 16 vCPUs, summing to 3.6 min.", "r²SCAN+rVV10 relaxation, 2 runs (12 atoms, 120 k-points, spin-polarised, 5 steps): 36 to 46 s each on 16 vCPUs.", "r²SCAN+rVV10 single point with band energies (12 atoms, 120 k-points, bands at 172 k-points): 29 s on 16 vCPUs (Intel Xeon).", "Together these used 91 vCPU-minutes."]}}